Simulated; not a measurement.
{"title": "Diffusion of N through TiAl, as an interstitial", "series": ["Light impurities in TiAl, between the sites", "N in intermetallic compounds, between the sites"], "method": "Plane-wave PAW DFT in VASP 6.6.1, in a neutral periodic cell of the ideal crystal, of fixed size, with no spin–orbit coupling. The supercells have no spin, though PBEsol tested the guest's main structures for a moment. The learned potentials PET-MAD-S 1.6 and PET-OMat-S 1.0 proposed structures and shaped the optimiser's steps, and give none of the values. r²SCAN relaxed them with quicker settings: a coarse 2×2×2 k-mesh, a smearing of 0.2 eV, a cutoff of 400 eV, and softer PAW datasets, some with fewer semicore shells. Those also gave the guest's force constants, by central differences with the host held still. Its final energies are single points at 500 eV, with the recommended or harder datasets, on a 5×5×4 mesh in the coarse mesh's density (Harris's energy), extrapolated from a smearing of 0.1 eV to none. For those each structure was given any symmetry that it had within 0.1 Å, and stretched to those datasets' lattice, which was relaxed at 800 eV. r²SCAN+rVV10, PBEsol and RPBE gave single points at those structures on the coarse mesh, stretched to each one's own lattice (for r²SCAN+rVV10 only to first order, by the pressure), and take r²SCAN's correction for the mesh and its force constants. Each relaxed its own gases and elements.", "search": "Between them the potentials found 7 forms and tried 70 paths. r²SCAN's runs on those that could matter numbered 7 for single points, 1 for relaxations and 2 for searches for saddles. Each new saddle that converged was followed down to its ends. Twenty random cases were searched again, harder and from another seed but with the same potentials. They gave no path that was over 0.02 eV (1%) lower. The guest may push out a host atom that stays near, but the crystal has no other defect. In a real film, grain boundaries are often much faster than the lattice.", "definitions": "A migration barrier is the highest saddle of the lowest path found on which the guest can travel without end in those directions, over its lowest form. Directions are on the conventional cell's three axes. The diffusivity is a lone interstitial's, from harmonic transition-state theory for each hop found, summed over the crystal's network of them. It counts only the guest's own vibrations, and leaves out the host's, tunnelling, recrossing, expansion, melting and changes of phase. The theory fails where a barrier is under a few kT, and an error of 0.1 eV is 0.75 decades at 400 °C. The activation energy and D₀ are those of the tangent to ln D against 1/kT. The permeability is the interstitials' steady flux times a film's thickness, with 1 bar of each named gas on one side and no guest on the other. It assumes a dilute solution, surfaces in equilibrium with the gases, and that no compound of the guest forms, so under a reactive gas it's only a coefficient, to be scaled down to the guest's real activity. A relaxation volume is the defect's swelling of the crystal at a fixed shape: the rise in the cell's pressure times its volume, over the bulk modulus for an even scaling of the perfect crystal. A free crystal's can differ much where the crystal is anisotropic or its atoms shift under pressure, and a small one even in sign. The strain energy is roughly what the even swelling would release, and hasn't been taken off.", "known_errors": "The main method was set against measurements of B, C, N or O in compounds: 1 of its activation energies was off by 8% (0.17 eV too high). That had too few cases for a verdict. Any other quantity here is unchecked. In tests, a still finer mesh moved barriers by up to 0.04 eV (3%) in eight cases, harder datasets at 600 eV by up to 0.01 eV (1%) in six, and a self-consistent density by as much in five. The fine mesh's own correction can be 0.2 eV (about 10%), so the path that the coarse one chose may not be quite the lowest. The cell's size wasn't tested. Relaxation volumes come from the coarse mesh, and were up to 12% off for five interstitials, and probably about 20% for copper's vacancy, though one doubtful test gave 50%. A hop that seemed to lie well under the highest had only one single point, which can miss its top.", "doubts": ["In tests with spin in another program, r²SCAN gave this crystal moments, alone or around a vacancy, which are probably an error of that functional. These runs leave them out."], "host": {"name": "TiAl", "structure": "CuAu type", "space_group": "P4/mmm (123)", "r²SCAN lattice constants, Å": [2.812, 2.812, 4.065], "r²SCAN bulk modulus, under a uniform stretch with no relaxation, GPa": 121, "supercell": "96 sites, about 11 Å or more from their images", "formation energy, eV per atom": {"r²SCAN": -0.45, "r²SCAN+rVV10": -0.45, "PBEsol": -0.41, "RPBE": -0.4}, "r²SCAN mean Bader charges, e": {"Ti": 0.76, "Al": -0.76}}, "traps": "In r²SCAN, the Al vacancy binds this guest by 0.79 eV. Such traps lower the effective diffusivity, but not the steady permeation by interstitials.", "values": {"migration barrier within the (0 0 1) plane, eV": {"static": {"r²SCAN": 2.16, "r²SCAN+rVV10": 2.18, "PBEsol": 2.22, "RPBE": 1.98}, "with zero-point energies": {"r²SCAN": 2.13, "r²SCAN+rVV10": 2.16, "PBEsol": 2.19, "RPBE": 1.95}}, "migration barrier in all three dimensions, eV": {"static": {"r²SCAN": 2.45, "r²SCAN+rVV10": 2.5, "PBEsol": 2.56, "RPBE": 2.21}, "with zero-point energies": {"r²SCAN": 2.43, "r²SCAN+rVV10": 2.47, "PBEsol": 2.53, "RPBE": 2.18}}, "agreement": "r²SCAN, r²SCAN+rVV10, PBEsol and RPBE put the lowest static barrier from 1.98 to 2.22 eV, a spread of 11% of r²SCAN's value.", "diffusivity in the fastest direction": {"direction, in r²SCAN at 400 °C": "within the (0 0 1) plane", "log₁₀ D, with D in m²/s": {"100 °C": {"r²SCAN": -35.4, "r²SCAN+rVV10": -35.7, "PBEsol": -36.2, "RPBE": -32.9}, "400 °C": {"r²SCAN": -22.4, "r²SCAN+rVV10": -22.6, "PBEsol": -22.8, "RPBE": -21.0}, "800 °C": {"r²SCAN": -16.4, "r²SCAN+rVV10": -16.5, "PBEsol": -16.6, "RPBE": -15.5}}, "activation energy at 400 °C, eV": {"r²SCAN": 2.16, "r²SCAN+rVV10": 2.18, "PBEsol": 2.22, "RPBE": 1.98}, "log₁₀ D₀ at 400 °C, with D₀ in m²/s": {"r²SCAN": -6.2, "r²SCAN+rVV10": -6.2, "PBEsol": -6.2, "RPBE": -6.2}}, "diffusivity in the slowest direction": {"direction, in r²SCAN at 400 °C": "along [0 0 1]", "log₁₀ D, with D in m²/s": {"100 °C": {"r²SCAN": -38.6, "r²SCAN+rVV10": -39.2, "PBEsol": -40.0, "RPBE": -35.3}, "400 °C": {"r²SCAN": -23.9, "r²SCAN+rVV10": -24.2, "PBEsol": -24.7, "RPBE": -22.0}, "800 °C": {"r²SCAN": -17.0, "r²SCAN+rVV10": -17.3, "PBEsol": -17.5, "RPBE": -15.9}}, "activation energy at 400 °C, eV": {"r²SCAN": 2.45, "r²SCAN+rVV10": 2.5, "PBEsol": 2.55, "RPBE": 2.2}, "log₁₀ D₀ at 400 °C, with D₀ in m²/s": {"r²SCAN": -5.5, "r²SCAN+rVV10": -5.5, "PBEsol": -5.5, "RPBE": -5.5}}, "log₁₀ of the permeability in the fastest direction, in atoms m⁻¹ s⁻¹": {"under N₂": {"100 °C": {"r²SCAN": 19.6, "r²SCAN+rVV10": 21.2, "PBEsol": 21.8, "RPBE": 13.7}, "400 °C": {"r²SCAN": 18.8, "r²SCAN+rVV10": 19.7, "PBEsol": 20.0, "RPBE": 15.5}, "800 °C": {"r²SCAN": 18.5, "r²SCAN+rVV10": 19.0, "PBEsol": 19.2, "RPBE": 16.5}}, "under NH₃ and H₂": {"100 °C": {"r²SCAN": 16.4, "r²SCAN+rVV10": 17.8, "PBEsol": 15.2, "RPBE": 12.6}, "400 °C": {"r²SCAN": 19.5, "r²SCAN+rVV10": 20.4, "PBEsol": 18.9, "RPBE": 17.5}, "800 °C": {"r²SCAN": 21.2, "r²SCAN+rVV10": 21.8, "PBEsol": 20.8, "RPBE": 20.0}}}}, "the lowest form, in r²SCAN": {"form": "The guest lies 1.99 Å from the nearest site, which is one of Ti.", "guest's nearest atoms' distances, Å": {"Al": [2.04, 2.04], "Ti": [2.06, 2.06, 2.06, 2.06]}, "guest's Bader charge, e": -2.26, "guest's Bader volume, Å³": 12.8, "quanta of the guest's vibrations, meV": [54, 70, 70], "relaxation volume, Å³": 3.3, "strain energy of the fixed cell, eV": 0.0, "atoms around the guest (x y z from it, Å)": "Al 0.00 0.00 2.04; Al 0.00 0.00 -2.04; Ti -1.46 -1.46 0.00; Ti -1.46 1.46 0.00; Ti 1.46 -1.46 0.00; Ti 1.46 1.46 0.00; Al -2.85 0.00 2.03; Al 2.85 0.00 2.03; Al 0.00 2.85 2.03; Al 0.00 -2.85 2.03; Al -2.85 0.00 -2.03; Al 2.85 0.00 -2.03; Al 0.00 2.85 -2.03; Al 0.00 -2.85 -2.03"}, "the highest saddle for travel within the (0 0 1) plane, in r²SCAN": {"on a hop in which": "the guest moves 1.4 Å", "form": "The guest lies 1.55 Å from the nearest site, which is one of Al.", "guest's nearest atoms' distances, Å": {"Al": [1.85, 1.85], "Ti": [2.03, 2.03]}, "guest's Bader charge, e": -2.2, "guest's Bader volume, Å³": 13.5, "quanta of the guest's vibrations across the path, meV": [51, 85], "relaxation volume, Å³": 6.9, "strain energy of the fixed cell, eV": 0.01, "atoms around the guest (x y z from it, Å)": "Al 0.72 1.70 0.00; Al 0.72 -1.70 0.00; Ti -0.68 0.00 -1.91; Ti -0.68 0.00 1.91; Al -2.20 1.48 0.00; Al -2.20 -1.48 0.00; Ti 2.08 0.00 -1.96; Ti 2.08 0.00 1.96"}, "the highest saddle for travel in all three dimensions, in r²SCAN": {"on a hop in which": "the guest moves 2.47 Å", "form": "The guest lies 1.56 Å from the nearest site, which is one of Al.", "guest's nearest atoms' distances, Å": {"Al": [1.82, 1.9], "Ti": [1.88, 1.92]}, "guest's Bader charge, e": -2.05, "guest's Bader volume, Å³": 13.2, "quanta of the guest's vibrations across the path, meV": [59, 80], "relaxation volume, Å³": 11.5, "strain energy of the fixed cell, eV": 0.03, "atoms around the guest (x y z from it, Å)": "Al 0.17 1.42 1.12; Ti -1.40 -0.28 -1.23; Al 0.09 -1.65 0.94; Ti 1.53 -0.15 -1.14; Ti -1.29 2.60 -1.09; Al -2.74 1.24 0.98; Al -2.73 -1.60 0.95; Ti 1.57 2.69 -1.11; Ti -1.30 -0.17 3.07; Al 2.96 1.26 0.98; Al 0.12 1.24 -3.14; Ti 1.54 -0.16 3.08; Al 2.93 -1.57 0.95"}, "path": {"about": "These hops can be repeated without end, with any steps between forms that differ by under 0.35 Å, which are taken to have no barrier and aren't listed. Energies here are r²SCAN's with the quicker settings, which can be 0.1 eV or more off, over form A, which is the lowest. A form with no energy wasn't fully relaxed in DFT, and its shape may be a learned potential's. A is in none of these hops, so the barrier includes their forms' height over it, and reaching them from A may cost more.", "forms": {"A": {"energy, eV": 0.0, "form": "The guest lies 1.99 Å from the nearest site, which is one of Ti.", "guest's nearest atoms' distances, Å": {"Al": [2.04, 2.04], "Ti": [2.06, 2.06, 2.06, 2.06]}}, "B": {"energy, eV": null, "form": "The guest lies 1.98 Å from the nearest site, which is one of Al.", "guest's nearest atoms' distances, Å": {"Ti": [1.98, 1.98], "Al": [2.05, 2.06, 2.06, 2.06]}}, "C": {"energy, eV": null, "form": "The guest lies 1.41 Å from the nearest site, which is one of Al.", "guest's nearest atoms' distances, Å": {"Al": [1.81, 1.81], "Ti": [2.18, 2.19, 2.19, 2.2]}}}, "hops": [{"from": "B", "to": "C", "in which": "the guest moves 1.4 Å", "top, eV": 2.13}, {"from": "C", "to": "B", "in which": "the guest moves 1.4 Å", "top, eV": 2.13}]}, "run_times": ["a perfect crystal, relaxed in r²SCAN in VASP, 4 runs (1 to 2 atoms): 39 to 251 s each on 32 vCPUs (AMD EPYC).", "a perfect crystal, relaxed in PBEsol in VASP, 3 runs (1 to 2 atoms): 27 to 151 s each on 32 vCPUs (AMD EPYC, Intel Xeon).", "a perfect crystal, relaxed in RPBE in VASP, 3 runs (1 to 2 atoms): 27 to 138 s each on 32 vCPUs (AMD EPYC).", "a perfect crystal, relaxed in r²SCAN+rVV10 in VASP, 3 runs (1 to 2 atoms): 52 to 262 s each on 32 vCPUs (AMD EPYC).", "a reference gas, relaxed in r²SCAN in VASP, with its vibrations, 3 runs (2 to 4 atoms): 197 to 542 s each on 16 vCPUs (AMD EPYC).", "a reference gas, relaxed in PBEsol in VASP, with its vibrations, 3 runs (2 to 4 atoms): 131 to 211 s each on 16 vCPUs (AMD EPYC).", "a reference gas, relaxed in RPBE in VASP, with its vibrations, 3 runs (2 to 4 atoms): 90 to 210 s each on 16 vCPUs (AMD EPYC).", "a reference gas, relaxed in r²SCAN+rVV10 in VASP, with its vibrations, 3 runs (2 to 4 atoms): 550 to 1,448 s each on 16 vCPUs (AMD EPYC).", "single points in r²SCAN and r²SCAN+rVV10 in VASP, with Bader charges by critic2, and r²SCAN's levels on the fine mesh, 4 runs (96 to 97 atoms): 2,918 to 4,632 s each on 32 vCPUs (AMD EPYC).", "a PBEsol single point in VASP, on the coarse mesh, 4 runs (96 to 97 atoms): 539 to 702 s each on 16 vCPUs (AMD EPYC, Intel Xeon).", "a RPBE single point in VASP, on the coarse mesh, 4 runs (96 to 97 atoms): 530 to 660 s each on 16 vCPUs (AMD EPYC).", "a search for forms and paths with the learned potential PET-MAD-S 1.6, which only proposes structures (97 atoms): 803 s on 8 vCPUs (AMD EPYC).", "a search for forms and paths with the learned potential PET-OMat-S 1.0, which only proposes structures (97 atoms): 985 s on 8 vCPUs (AMD EPYC).", "the choice of the next runs, with any further paths from the learned potential PET-MAD-S 1.6, 4 runs: 2 s each on 4 vCPUs (AMD EPYC, Intel Xeon).", "a r²SCAN single point in VASP, to screen a proposed structure, 7 runs (97 atoms): 527 to 1,317 s each on 16 vCPUs (AMD EPYC, Intel Xeon).", "a r²SCAN relaxation in VASP, with the guest's force constants (97 atoms): 1,592 s on 32 vCPUs (AMD EPYC).", "a r²SCAN search for a saddle in VASP, with the guest's force constants and a descent to its ends, 2 runs (97 atoms): 3,300 to 5,330 s each on 32 vCPUs (AMD EPYC).", "PBEsol single points in VASP, with and without spin, 2 runs (97 atoms): 1,229 to 1,687 s each on 16 vCPUs (AMD EPYC)."]}